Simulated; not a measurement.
{"formula": "ZrS2", "space_group": "P-3m1", "property": "the optical frequencies, with the atoms that move in each", "method": {"name": "lattice dynamics at Γ, starting from the crystal as relaxed in PBE0", "program": "our DFT code", "run_in": "PBE0", "as_run": ["Our DFT code calculated the vibrations at Γ by perturbation theory in PBE0, for the relaxed crystal."], "in_general": "The harmonic frequencies at the zone centre of the primitive cell are calculated in the ground state's own method and magnetic order, for a metal or an insulator. They leave out the longitudinal shift, anharmonicity and the rest of the zone, so they can't show that a crystal is stable. Against 15 or more crystals' measurements, r²SCAN's and HSE06's highest frequency was typically 2 or 3% off, more if soft. Our DFT code gives the force constants, or VASP the forces on displaced atoms, from which our own scripts take them. The scripts impose the crystal's symmetry and the acoustic sum rule, and find the modes."}, "notes": ["Our DFT code calculated the vibrations at Γ by perturbation theory in PBE0, for the relaxed crystal."], "values": {"lowest_optical_vibration_at_Γ_in_cm⁻¹": 159, "highest_vibration_at_Γ_without_the_longitudinal_shift_in_cm⁻¹": 343}, "structure": {"cell": {"a": 3.676, "c": 6.619}, "sites": [["Zr", "1a", 0, 0, 0], ["S", "2d", "1/3", "2/3", 0.2167]], "relaxed_in": "PBE0", "starting_structure": "a calculated one from the Materials Project"}, "notes_on_the_results": {"notes": ["Optical vibrations at Γ in cm⁻¹, each with the element that has the largest share of its kinetic energy: 159 (×2, 59% S), 253 (×2, 100% S), 318 (100% S), 343 (59% S). In a polar crystal these are the transverse frequencies.", "Each element's frequency in cm⁻¹, if one of its atoms moved in every primitive cell, all in step, with the other atoms held, as a root mean square over sites and directions: Zr 152 and S 234. That leaves out the forces between an atom and its own copies, the nearest 3.7 Å away, so an atom that moved alone could be far faster. The root mean square of all the frequencies at Γ, with the three acoustic ones as zero, is 210 cm⁻¹."]}, "run_times": {"this_calculation": ["Our DFT code, PBE0 DFPT Γ-point phonons with their ground state (3 atoms, 243 k-points): 76 s on 16 vCPUs (AMD EPYC)."]}}